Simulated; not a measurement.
{"formula": "Bi3InS6", "space_group": "R3m", "property": "piezoelectric response", "method": {"name": "r²SCAN+rVV10, from the Berry phases and stresses of strained cells, the Born charges and the vibrations at Γ, at 0 K, with the response to a field in r²SCAN", "program": "dft", "known_error": "In our tests of r²SCAN on three crystals like wurtzite, d₃₃ was 2 to 20% from the measured one, and a soft crystal's coefficients, or those whose electrons' and atoms' parts largely cancel, can be much further off."}, "notes": ["The coefficients are the independent ones of one domain, in Voigt's notation, with x along a and y in the plane of a and b. e is for a held strain, and d for a free crystal.", "The remaining notes are on the crystal's structure and ground state.", "The ground state's two gaps alone don't show whether spin–orbit coupling has inverted the bands.", "Without spin–orbit coupling, the gap in r²SCAN+rVV10 of a compound of Pb, Bi or Po can be far wider than the real one, as it is in PbTe and Bi₂Te₃.", "With spin–orbit coupling a gap in r²SCAN+rVV10 is usually too narrow, unless the bands are inverted, so it needn't be nearer the real one than the gap without."], "caution": "Some of these results are doubtful; see the notes after them.", "values": {"largest_longitudinal_e_C_per_m2": 1.72, "largest_longitudinal_d_pC_per_N": 43.2, "largest_shear_d_pC_per_N": 84.2, "size_of_hydrostatic_d_pC_per_N": 3.6, "largest_longitudinal_g_mV_m_per_N": 71.3, "largest_thickness_coupling_k2_percent": 7.2, "largest_shear_thickness_coupling_k2_percent": 20.1, "largest_clamped_film_e31f_C_per_m2": 2.35, "largest_harvesting_figure_GPa": 9.8, "e_C_per_m2": {"e15": -0.54, "e22": 1.57, "e31": -0.17, "e33": -0.09}, "d_pC_per_N": {"d15": -33.1, "d22": 38.7, "d31": -1.1, "d33": -1.5}, "elastic_constants_GPa": {"C11": 85.0, "C12": 45.7, "C13": 18.4, "C33": 34.9, "C44": 12.9, "C14": 1.4}}, "structure": {"cell": {"a": 3.96, "c": 55.661}, "sites": [["Bi", "3a", 0, 0, 0], ["Bi", "3a", 0, 0, 0.1031], ["Bi", "3a", 0, 0, 0.5041], ["In", "3a", 0, 0, 0.6022], ["S", "3a", 0, 0, 0.197], ["S", "3a", 0, 0, 0.2993], ["S", "3a", 0, 0, 0.41], ["S", "3a", 0, 0, 0.6927], ["S", "3a", 0, 0, 0.8034], ["S", "3a", 0, 0, 0.915]], "relaxed_in": "r²SCAN+rVV10", "starting_structure": "a calculated one, made by putting other elements into a structure from the Materials Project or the Crystallography Open Database and relaxing it with the learned potential PET-OMat"}, "ground_state": {"method": "r²SCAN+rVV10", "program": "dft", "energy_above_hull_meV_per_atom": 42, "magnetic_order": "none"}, "notes_on_the_results": {"notes": ["The longitudinal e is largest in size along (x, y, z) = (0.00, −0.97, 0.23), at −1.72 C/m². Of that, −0.23 comes from the electrons with the atoms held, and −1.49 from the atoms' shifts, to which the vibration at 101 cm⁻¹ (84% S and 15% Bi, by kinetic energy) gives −1.53.", "A plate's most nearly longitudinal thickness vibration has a coupling k² of up to 7.2%, with the plate's normal along (x, y, z) = (0.00, −0.82, 0.58). Along it, the static permittivity with the cell held is 44.3, and the stiffness against stretching is 63 GPa. A shear thickness vibration's k² is up to 20.1%, with the normal along a. Its motion is along (x, y, z) = (0.00, 0.97, 0.25), with an e of 1.66 C/m² in size and a stiffness at zero field of 19.9 GPa. The static permittivity along that normal is 61.5.", "In a film that its substrate holds in the plane, the transverse coefficient e₃₁,f, which is the charge on its faces for a stretch in the plane, is up to 2.35 C/m² in size, with the film's normal along (x, y, z) = (0.00, −0.99, 0.13). With that normal, e₃₁,f is +2.35 C/m² for a stretch along (x, y, z) = (1.00, 0.00, 0.00), against +0.46 for one across that. Of the +2.35, +0.23 comes from the electrons with the atoms held, and +2.12 from the atoms' shifts, which follow the vibration at 101 cm⁻¹ (84% S and 15% Bi, by kinetic energy). The harvesting figure e₃₁,f²/ε is up to 9.8 GPa, with the normal along (x, y, z) = (0.00, −0.93, 0.38), where e₃₁,f is 2.25 C/m² in size and the film's relative permittivity is 58.3.", "In size, the largest longitudinal d is 43.2 pC/N, along (x, y, z) = (0.00, −0.97, 0.25). The largest voltage coefficient g of a plate with electrodes on its faces, which is d over the free crystal's permittivity, both along its normal, is 71.3 mV m/N, along (x, y, z) = (0.00, −0.85, 0.52). The largest shear coefficient of any cut is 84.2 pC/N in size, with the field along a, and the shear in a plane that contains the field. The hydrostatic coefficient, which is the polarisation that an equal pressure on all sides gives, is 3.6 pC/N in size. For a field along the polar axis, in whichever sense gives the larger result, the least of the three principal strain coefficients is 1.1 pC/N, so the crystal swells in every direction.", "The lowest vibration at Γ, at 17 cm⁻¹, is too near zero to tell whether the crystal would distort.", "Spin–orbit coupling more than halves the gap in r²SCAN+rVV10, so these values, which leave it out, may be far off.", "The remaining notes are on the crystal's structure and ground state.", "The crystal's relaxation moved far from the starting structure."]}, "run_times": {"this_property": ["r²SCAN+rVV10 finite-difference Γ-point phonons with their ground state (10 atoms, 121 k-points): 2.0 min on 16 vCPUs (AMD EPYC).", "r²SCAN DFPT permittivity and Born charges with their ground state (10 atoms, 121 k-points, further k-points of its own for the field's response): 49 s on 16 vCPUs (AMD EPYC).", "r²SCAN+rVV10 single point with Berry-phase polarisation, 5 runs (10 atoms, 9×9×9 k-mesh): 64 s to 1.9 min each on 16 vCPUs (AMD EPYC), summing to 7.8 min.", "Together these used 2.8 vCPU-hours."]}}